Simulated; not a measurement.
{"formula": "NiFeTa4O12", "space_group": "Cmmm", "property": "orbital make-up of the electronic states", "method": {"name": "r²SCAN+U (U = 2.4 eV on Ni and 2.5 eV on Fe), with Löwdin's projections of the states", "program": "our DFT code", "known_error": "In our tests on eleven compounds of Cr to Ni, VASP's U, which acts on other orbitals than our DFT code's, gave the d states 1 to 9 points more of the valence edge, in one made the lowest empty state another band's, and moved the d states' centre up by up to 0.4 eV and the anion's p down by up to 0.6 in the five where those were compared, while another choice of orbitals often changes a share by 10 to 60% of itself."}, "notes": ["Our DFT code projects the states on free atoms' orbitals, made orthogonal by Löwdin's method, and our own script averages over energy, so counts and shares are approximate.", "A shell's centre is the mean energy of the middle 80% of its filled states, over all its element's atoms, and its marks are the means around their 10% and 90% points. Its count includes its share of the bonds, so a formally empty shell has one too.", "What a shell has below the lowest energy that is counted, as in the 2s bands of N, O and F, is left out, so its count can be short.", "Energies are from the valence-band top, and states are counted down to −12 eV. A shell may have gaps between its marks, so its centre is a mean and needn't be a level. Weight in a distant band can pull a mark far out, and the centre too.", "The U lowers the filled states of the shell that it acts on and raises the empty ones, so these figures depend on its size.", "The shares of the highest filled and the lowest empty state are means over any states that are degenerate with them. Those within 0.3 eV can differ, since a flatter band nearby can outweigh that state.", "The rest of the states lies in shells that aren't named, such as most elements' outer s, or in no orbital, as between the atoms. Most metals' empty p shells aren't projected on, so their neighbours' counts and shares take in part of that weight.", "These states are calculated without spin–orbit coupling, which would split Ta 5d.", "The remaining notes are on the crystal's structure and ground state.", "In our tests on oxides, the gap in r²SCAN with a U missed measured ones by 0.5 eV on average, and was about as often too wide as too narrow.", "r²SCAN+U can choose the wrong magnetic order, or give one to a crystal that really has none."], "caution": "The crystal's structure or ground state is in some doubt; see the notes after the results.", "structure": {"cell": {"a": 6.704, "b": 6.733, "c": 9.158}, "sites": [["Ni", "2a", 0, 0, 0], ["Fe", "2c", 0.5, 0, 0.5], ["Ta", "4k", 0, 0, 0.3296], ["Ta", "4l", 0, 0.5, 0.1676], ["O", "4h", 0.189, 0, 0.5], ["O", "4i", 0, 0.3107, 0], ["O", "8n", 0, 0.2935, 0.32], ["O", "8o", 0.2033, 0, 0.1745]], "relaxed_in": "r²SCAN+U (U = 2.4 eV on Ni and 2.5 eV on Fe)", "starting_structure": "a guess, made by putting other elements into another crystal's structure, and relaxing or resizing it with learned potentials"}, "values": {"filled_shells": {"Ni 3d": {"electrons_per_atom": 8.2, "centre_eV": -3.81, "lower_mark_eV": -6.4, "upper_mark_eV": -2.1}, "Fe 3d": {"electrons_per_atom": 6.1, "centre_eV": -3.31, "lower_mark_eV": -6.1, "upper_mark_eV": -0.2}, "Ta 5d": {"electrons_per_atom": 2.3, "centre_eV": -5.44, "lower_mark_eV": -7.0, "upper_mark_eV": -3.1}, "O 2p": {"electrons_per_atom": 5.0, "centre_eV": -4.11, "lower_mark_eV": -6.6, "upper_mark_eV": -2.0}}, "shares_within_0.3_eV_of_the_valence_band_top_percent": {"Fe 3d": 89, "O 2p": 7, "Ta 5d": 3, "the rest": 1}, "shares_within_0.3_eV_of_the_conduction_band_bottom_percent": {"Ta 5d": 81, "Ni 3d": 8, "O 2p": 7, "Fe 3d": 2, "the rest": 1}, "shares_of_the_highest_filled_state_percent": {"Fe 3d": 89, "O 2p": 8, "Ta 5d": 2, "the rest": 1}, "shares_of_the_lowest_empty_state_percent": {"Ta 5d": 87, "Ni 3d": 5, "O 2p": 4, "Fe 3d": 2, "the rest": 1}}, "ground_state": {"method": "r²SCAN+U", "program": "our DFT code", "energy_above_hull_meV_per_atom": 1, "magnetic_order": "antiferromagnetic"}, "notes_on_the_results": {"notes": ["The remaining notes are on the crystal's structure and ground state.", "The electrons with a U may settle in several states, and this is the lowest that a search found in this cell."]}, "run_times": {"this_property": ["Our DFT code, r²SCAN+U single point with density of states (36 atoms, 54 k-points, 432-point k-mesh for the density of states, spin-polarised): 8.8 min on 16 vCPUs (AMD EPYC)."]}}